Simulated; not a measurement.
{"formula": "La2NiAu", "space_group": "Pmc2_1", "property": "relaxed structure and formation energy", "method": {"name": "r²SCAN", "program": "our DFT code", "known_error": "On alloys and other crystals with few anions or none in our tests, it missed measured formation enthalpies by 0.05 eV per atom and volumes by 1.5% on average. Its competing phases and elements may have used any of our builds. Put on one zero, their energies agreed within 0.13 meV per atom in nine of ten, but about one magnetic run in fifty ended in another state."}, "notes": ["A learned potential took the relaxation's first steps, and DFT finished it. No distortion of lower symmetry was looked for, except any that an order of spins or orbitals brings, so the crystal may be unstable against one.", "The values with spin–orbit coupling rest on a further run, with no atom moved. All the others leave it out. In our tests on six compounds, our DFT code and VASP differed by 0.01 eV per atom on average in the coupling's effect on the formation energy.", "The hull is built from a list of measured and predicted phases of these elements, in the same method. Most of those were relaxed by a learned potential and then loosely by DFT, which in a few left the potential's cell as it was.", "In our tests the cohesive energies of 22 transition metals missed by 0.4 eV per atom on average, and a compound carries its elements' errors in proportion.", "The states at the Fermi level are averaged over about 0.1 eV.", "A label such as La1 counts that element's sites, in the structure's order.", "The formation energy is relative to double hcp La, ferromagnetic fcc Ni and fcc Au."], "structure": {"cell": {"a": 4.661, "b": 5.759, "c": 7.552}, "sites": [["La", "2a", 0, 0.1337, 0], ["La", "2b", 0.5, 0.3898, 0.3678], ["Ni", "2a", 0, 0.3865, 0.6388], ["Au", "2b", 0.5, 0.1131, 0.7172]], "relaxed_in": "r²SCAN", "before_relaxation": {"source": "a calculated one from the Open Quantum Materials Database", "space_group": "Pmc2_1", "cell": {"a": 4.649, "b": 5.808, "c": 7.524}, "sites": [["La", "2a", 0, 0.1337, 0], ["La", "2b", 0.5, 0.3895, 0.3673], ["Ni", "2a", 0, 0.3879, 0.6391], ["Au", "2b", 0.5, 0.1107, 0.7165]]}}, "values": {"formation_energy_eV_per_atom": -0.552, "energy_above_hull_meV_per_atom": 33, "cohesive_energy_eV_per_atom": 4.54, "band_gap_eV": 0.0, "states_at_fermi_level_per_eV_per_atom": 0.93, "unenhanced_sommerfeld_coefficient_mJ_per_K2_per_mol_of_atoms": 2.2, "density_g_per_cm3": 8.74, "volume_Å3_per_atom": 25.34, "magnetic_order": "none", "formation_energy_with_spin_orbit_eV_per_atom": -0.571, "band_gap_with_spin_orbit_eV": 0.0, "states_at_fermi_level_with_spin_orbit_per_eV_per_atom": 0.91, "dimensions_of_bonding": 3, "is_polar": true, "nearest_neighbours_Å": {"Ni–Au": 2.87, "La–Ni": 2.96, "La–Au": 3.08}, "neighbours": {"La1": "3 Ni (1 at 2.96, 1 at 3.09 and 1 at 3.17 Å), 4 Au (2 at 3.16 and 2 at 3.18 Å) and 6 La (2 at 3.74, 2 at 3.91 and 2 at 3.94 Å)", "La2": "3 Au (2 at 3.08 and 1 at 3.11 Å), 4 Ni (2 at 3.10 and 2 at 3.18 Å) and 8 La at 3.74 to 3.98 Å", "Ni": "2 Au at 2.87 Å and 7 La at 2.96 to 3.18 Å", "Au": "2 Ni at 2.87 Å and 7 La at 3.08 to 3.18 Å"}, "shortest_distances_of_other_pairs_Å": {"Au–Au": 3.99, "Ni–Ni": 4.0}, "lowest_mixture_of_other_formulas": [{"formula": "LaAu", "space_group": "Cmcm", "share_of_atoms": 0.5, "formation_energy_eV_per_atom": -0.9, "structure_is_from": "the Materials Project"}, {"formula": "LaNi", "space_group": "Cmcm", "share_of_atoms": 0.5, "formation_energy_eV_per_atom": -0.264, "structure_is_from": "the Materials Project"}], "energy_above_that_mixture_meV_per_atom": 30}, "notes_on_the_results": {"notes": ["The crystal lies 33 meV per atom above another structure of this formula, one built by analogy with a form of La₂NiSb, in space group Pnma. That structure has a formation energy of −0.585 eV per atom and 26.2 Å³ per atom, and is listed with 16 atoms in its primitive cell. On its own mesh of k-points, that structure's gap is zero in r²SCAN.", "The relaxed crystal is itself among the listed phases, one from OQMD.", "No lower state came from starting with parallel or opposed spins."]}, "run_times": {"relaxation_and_ground_state": ["The learned potential PET-OMat, first guess at the structure, which DFT may not use (8 atoms): 7 s on 4 vCPUs (Intel Xeon).", "Our DFT code, r²SCAN single point, 20 runs: from 13 s (8 atoms, 192 k-points, light settings) to 1.8 min (16 atoms, 96 k-points, spin-polarised, light settings) on 4 vCPUs, summing to 15 min.", "Our DFT code, r²SCAN relaxation, 2 runs (8 atoms): 39 s (200 k-points, 6 steps) and 54 s (480 k-points, 4 steps) on 4 vCPUs (AMD EPYC 9R45).", "Our DFT code, r²SCAN single point with band energies (8 atoms, 240 k-points, bands at 180 k-points): 34 s on 16 vCPUs (AMD EPYC).", "Our DFT code, r²SCAN single point with density of states (8 atoms, 108 k-points, 864-point k-mesh for the density of states): 27 s on 16 vCPUs (Intel Xeon Platinum 8259CL).", "Our DFT code, r²SCAN+SOC single point with density of states (8 atoms, 108 k-points, 864-point k-mesh for the density of states): 2.9 min on 16 vCPUs (AMD EPYC 7R43).", "Together these used 2.2 vCPU-hours."]}}